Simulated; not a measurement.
{"property": "binding energies and charge levels of a defect pair", "host": "SiGe, ordered as zinc blende (the real alloy is random)", "formula": "SiGe", "space_group": "F-43m", "defect": "Sb on a site of Si next to a vacancy of Ge", "symbol": "Sb_Si–v_Ge", "method": "The defects' values and the gaps are calculated by DFT, and not measured. The main ones are the hybrid HSE06's, with r²SCAN's beside them where those were obtained. The program is the DFT code (and for some runs version 0.2.0), a plane-wave PAW code, at 420 eV, with one mean-value k-point in each supercell. In every functional the cell is held at r²SCAN's lattice, and the host's sites and the distances between them are r²SCAN's. At each charge r²SCAN relaxed many starts in the small cell (sites, bonds made or broken, spins and random moves), and the best of those in the main cell. HSE06 then relaxed the best few at the charges that might be stable, with further starts where a carrier might settle on one atom. In the main cell the lowest states' energies add r²SCAN's change from that k-point to a 2×2×2 mesh. Charged cells have Kumagai and Oba's correction (Phys. Rev. B 89, 195205), by our own code, with the static permittivity. Band edges are the perfect crystal's in the same functional, a hybrid's from a coarse mesh plus r²SCAN's change to a fine one, and they aren't shifted to the measured gap. As a check of the size, r²SCAN's lowest structures were relaxed again in the large cell. There is no spin–orbit coupling, dispersion term or vibrational energy. Each run's spin is collinear and fixed. Open shells with no net spin were tried only on dangling bonds in a covalent crystal, or where some moments had turned over by themselves. Holes on separate anions were mostly tried only with parallel spins, so their net spin is undecided.", "known_error": "Against 60 measured levels of pairs, most of them in Si and none a deep one in an oxide, this method's HSE06 missed by 0.09 eV on average and by at most 0.42, so close levels or spins may be in the wrong order, and 14 of the 60 came out metastable or at or beyond a band's edge. Against 18 measured binding energies HSE06 missed by 0.21 eV on average and by at most 0.74, nearly always binding too strongly. Other functionals' values weren't checked against measurements. Levels in wide-gap oxides and nitrides are probably less sure, since they move with the share of exact exchange. The large cell moved about 95% of r²SCAN's levels and bindings by 0.09 eV or less, though it tends to move a layered host's further. Searching 61 defects again, with three times the random moves, found a lower state in HSE06 for 5 of them, by 0.2 to 0.5 eV, and at 7 of 183 stable charges.", "definitions": "The two parts are nearest neighbours of their kinds of site, and an interstitial lies beside its partner or on an atom beside it. A binding energy is the separate parts' energy less the pair's, so it's positive where they attract. At a fixed charge the parts share it in the cheapest way that their counted states allow, which may leave a hole (h⁺) or an electron (e⁻) to the crystal. At a given Fermi level each has its own stable charge, and electrons come and go at that level. A neutral defect is the lowest of its neutral state and its charged ones with their carriers given to the crystal, at the band's edge or self-trapped. Each charge has the lowest sites, shape and spin that were found for it, so a level may join states on unlike sites. Levels are thermodynamic. Stable charges, structures and unlabelled values are HSE06's. A level at or just beyond an edge is of a localised state, and may lie inside the real gap, above all where HSE06's is too narrow. Another functional's values are for the same charges, from its own valence band, and may lie outside its own gap. They're left out where no such state was obtained in it, or its lowest isn't counted. A state isn't counted if a carrier has over 30% of its weight spread on the far half of the atoms, so shallow, hydrogen-like levels are missing, and such a donor or acceptor shows as charged across the gap. Nor is one in which the host breaks down at an extreme charge, by joining its anions with more holes than the parts bring or by further atoms leaving their sites, though most that have a milder charge's shape do count, as do most pairs with v_O at +2. Such states weren't searched in full. A state's energy is its cell's less the perfect cell's, with its electrons exchanged at the valence band's top and no reservoir for its atoms. Its nearest atoms are in Å from its middle. An atom's moment is the spin in its share of the cell, which can be a neighbour's dangling bond's. A small v is a vacancy.", "notes_with_values_in_HSE06_unless_they_name_another_method": ["Some of these results are doubtful; see the notes after them."], "band_gap_eV": {"HSE06": 1.1, "r2SCAN": 0.77}, "binding_energies": {"at_fixed_charge": [{"reaction": "Sb_Si(+1) + v_Ge(-1) → Sb_Si–v_Ge(0)", "doubt": "Undecided, since in HSE06 it would move by +0.3 eV with the rearranged states that aren't counted.", "binding_eV": {"HSE06": 1.39, "r2SCAN": 1.42, "r2SCAN_in_the_large_cell": 1.44}}, {"reaction": "Sb_Si(+1) + v_Ge(-2) → Sb_Si–v_Ge(-1)", "doubt": "Undecided, since in HSE06 it would move by -0.6 eV with the rearranged states that aren't counted.", "binding_eV": {"HSE06": 1.9, "r2SCAN": 1.98, "r2SCAN_in_the_large_cell": 2.0}}, {"reaction": "Sb_Si(+1) + v_Ge(-3) → Sb_Si–v_Ge(-2)", "binding_eV": {"HSE06": 1.92}}], "by_fermi_level_in_HSE06": [{"fermi_level": "the valence band's top", "reaction": "Sb_Si(+1) + v_Ge(0) + e⁻ → Sb_Si–v_Ge(0)", "doubt": "Undecided, since in HSE06 it would move by +0.3 eV with the rearranged states that aren't counted.", "binding_eV": {"HSE06": 0.87}}, {"fermi_level": "mid-gap", "reaction": "Sb_Si(+1) + v_Ge(-1) + e⁻ → Sb_Si–v_Ge(-1)", "binding_eV": {"HSE06": 1.63}}, {"fermi_level": "the conduction band's bottom", "reaction": "Sb_Si(+1) + v_Ge(-3) → Sb_Si–v_Ge(-2)", "binding_eV": {"HSE06": 1.92}}], "between_neutral_defects_in_HSE06": {"doubt": "Undecided, since in HSE06 it would move by +0.3 eV with the rearranged states that aren't counted.", "binding_eV": {"HSE06": 1.97}, "with_their_carriers_in_the_crystal": ["Sb_Si(+1)"]}}, "stable_charges_in_HSE06": [0, -1, -2], "charge_transition_levels": [{"transition": "(0/-1)", "above_valence_band_eV": {"HSE06": 0.31, "r2SCAN": 0.06, "r2SCAN_in_the_large_cell": 0.07}, "below_conduction_band_in_HSE06_eV": 0.79}, {"transition": "(-1/-2)", "above_valence_band_eV": {"HSE06": 1.01, "r2SCAN": 0.9, "r2SCAN_in_the_large_cell": 0.93}, "below_conduction_band_in_HSE06_eV": 0.08}], "levels_at_or_just_beyond_an_edge_in_HSE06": [{"transition": "(+1/0)", "above_valence_band_eV": {"HSE06": 0.0, "r2SCAN": -0.06, "r2SCAN_in_the_large_cell": 0.01}, "below_conduction_band_in_HSE06_eV": 1.09}], "parts_alone": {"Sb_Si": {"stable_charges_in_HSE06": [1], "charge_transition_levels": []}, "v_Ge": {"stable_charges_in_HSE06": [0, -1, -2, -3], "charge_transition_levels": [{"transition": "(0/-1)", "above_valence_band_eV": {"HSE06": 0.52, "r2SCAN": 0.34, "r2SCAN_in_the_large_cell": 0.33}, "below_conduction_band_in_HSE06_eV": 0.57}, {"transition": "(-1/-2)", "above_valence_band_eV": {"HSE06": 0.81, "r2SCAN": 0.61, "r2SCAN_in_the_large_cell": 0.63}, "below_conduction_band_in_HSE06_eV": 0.28}, {"transition": "(-2/-3)", "above_valence_band_eV": {"HSE06": 1.03}, "below_conduction_band_in_HSE06_eV": 0.06}], "levels_at_or_just_beyond_an_edge_in_HSE06": [{"transition": "(+1/0)", "above_valence_band_eV": {"HSE06": -0.07, "r2SCAN": -0.11, "r2SCAN_in_the_large_cell": -0.06}, "below_conduction_band_in_HSE06_eV": 1.17}]}}, "states": [{"method": "HSE06, with r²SCAN's change to the finer mesh in its energy", "charge": 1, "stable_for_fermi_levels_eV": null, "net_spin_μB": 0, "structure": "One Sb lies 0.40 Å from a 4-fold site of Si, with 3 Ge at 2.63 to 2.67 Å. A 4-fold site of Ge is empty, 2.01 Å from the Sb.", "energy_eV": {"HSE06": -1553.178}, "of_which_Kumagai_Oba_correction_eV": 0.043}, {"method": "HSE06, with r²SCAN's change to the finer mesh in its energy", "charge": 0, "stable_for_fermi_levels_eV": [0.0, 0.31], "net_spin_μB": 1, "structure": "One Sb lies 0.41 Å from a 4-fold site of Si, with 3 Ge at 2.64 to 2.66 Å and 2 Si at 3.37 Å. A 4-fold site of Ge is empty, 1.99 Å from the Sb. Its largest moments, in μB, are 0.47 on Si.", "energy_eV": {"HSE06": -1553.176}, "of_which_Kumagai_Oba_correction_eV": 0, "nearest_atoms": ["Sb -0.59 0.57 -0.57", "Si 1.98 -1.62 -0.43", "Si 1.98 0.43 1.61", "Si -0.77 -1.92 1.92", "Ge -2.26 2.25 0.59", "Ge -2.26 -0.59 -2.25", "Ge 0.61 2.24 -2.24"]}, {"method": "HSE06, with r²SCAN's change to the finer mesh in its energy", "charge": -1, "stable_for_fermi_levels_eV": [0.31, 1.01], "net_spin_μB": 0, "structure": "One Sb lies between the sites, with 3 Si at 2.75 to 2.76 Å and 3 Ge at 2.93 to 2.94 Å. A 4-fold site of Si is empty, 1.37 Å from the Sb. A 4-fold site of Ge is empty, 1.03 Å from the Sb. The two empty sites are 2.40 Å apart.", "energy_eV": {"HSE06": -1552.87}, "of_which_Kumagai_Oba_correction_eV": 0.114, "nearest_atoms": ["Sb -0.07 0.07 0.06", "Ge 1.96 -1.96 0.69", "Ge 1.96 0.72 -1.95", "Ge -0.72 -1.96 -1.95", "Si 0.80 1.92 1.92", "Si -1.92 -0.80 1.92", "Si -1.93 1.93 -0.78"], "next_state_found": {"method": "HSE06, with r²SCAN's change to the finer mesh in its energy", "higher_by_eV": {"HSE06": 0.11}, "net_spin_μB": 0, "structure": "One Sb lies 0.33 Å from a 4-fold site of Si, with 3 Ge at 2.63 to 2.64 Å and 1 Si at 3.11 Å. A 4-fold site of Ge is empty, 2.07 Å from the Sb."}}, {"method": "HSE06, with r²SCAN's change to the finer mesh in its energy", "charge": -2, "stable_for_fermi_levels_eV": [1.01, 1.1], "net_spin_μB": 1, "structure": "One Sb lies 0.50 Å from a 4-fold site of Si, with 3 Ge at 2.65 to 2.66 Å and 3 Si at 3.21 to 3.22 Å. A 4-fold site of Ge is empty, 1.90 Å from the Sb. Its largest moments, in μB, are 0.20 on Si and 0.20 on Si.", "energy_eV": {"HSE06": -1551.859}, "of_which_Kumagai_Oba_correction_eV": 0.388, "nearest_atoms": ["Sb 0.55 -0.55 -0.56", "Si 0.50 1.64 1.81", "Si -1.64 -0.50 1.81", "Si -1.72 1.72 -0.59", "Ge 2.25 0.57 -2.26", "Ge -0.57 -2.25 -2.26", "Ge 2.25 -2.25 0.57"], "next_state_found": {"method": "HSE06, with r²SCAN's change to the finer mesh in its energy", "higher_by_eV": {"HSE06": 0.03}, "net_spin_μB": 1, "structure": "One Sb lies 0.68 Å from a 4-fold site of Si, with 3 Ge at 2.70 to 2.71 Å and 3 Si at 3.08 to 3.13 Å. A 4-fold site of Ge is empty, 1.72 Å from the Sb. Its largest moments, in μB, are 0.24 on Si and 0.15 on Si."}}], "search": {"charges_tried": [-3, -2, -1, 0, 1, 2, 3], "r2SCAN_relaxations_in_the_small_cell": 299, "r2SCAN_relaxations_in_the_main_cell": 73, "HSE06_relaxations": 16}, "host_crystal": {"lattice": "relaxed in r²SCAN", "primitive_cell_Å": ["2.7725 -2.7725 0.0000", "-2.7725 0.0000 -2.7724", "2.7725 2.7725 0.0000"], "atoms_Å": ["Ge 2.7725 2.7725 0.0000", "Si 1.3863 -1.3863 -1.3862"], "static_permittivity_in_r2SCAN_xx_yy_zz": [13.0, 13.0, 13.0], "supercells": {"small": {"atoms": 64, "nearest_image_Å": 11.1}, "main": {"atoms": 216, "nearest_image_Å": 16.6, "matrix": [[3, 6, 3], [3, 0, 3], [3, 0, -3]], "k_point": [0.23, -0.23, -0.25]}, "large": {"atoms": 512, "nearest_image_Å": 22.2}}}, "notes_on_the_results": {"notes_with_values_in_HSE06_unless_they_name_another_method": ["Sb_Si–v_Ge(+1) is metastable: in r²SCAN the same atoms are 0.46 eV lower as another defect, which isn't counted and wasn't itself searched. There: One Sb lies 0.36 Å from a 4-fold site of Ge, with 3 Si at 2.59 to 2.60 Å. A 4-fold site of Si is empty, 2.04 Å from the Sb.", "Sb_Si–v_Ge(0) is metastable: in r²SCAN the same atoms are 0.42 eV lower as another defect, which isn't counted and wasn't itself searched. There: One Sb lies 0.39 Å from a 4-fold site of Ge, with 3 Si at 2.59 to 2.60 Å. A 4-fold site of Si is empty, 2.01 Å from the Sb. Its largest moments, in μB, are 0.33 on Ge, 0.29 on Ge and -0.16 on Ge.", "Sb_Si–v_Ge(0) is metastable: in HSE06 the same atoms are 0.21 eV lower as another defect, which isn't counted and wasn't itself searched. There: One Sb lies 0.40 Å from a 4-fold site of Ge, with 3 Si at 2.59 to 2.60 Å. A 4-fold site of Si is empty, 2.00 Å from the Sb. Its largest moments, in μB, are -0.45 on Ge, 0.44 on Ge and 0.44 on Ge. With opposed moments it may be a broken-symmetry stand-in, in which case the true spin state and the gaps to other spins may differ.", "Sb_Si–v_Ge(-1) is metastable: in r²SCAN the same atoms are 0.12 eV lower as another defect, which isn't counted and wasn't itself searched. There: One Sb lies 0.40 Å from a 4-fold site of Ge, with 3 Si at 2.58 to 2.61 Å. A 4-fold site of Si is empty, 2.01 Å from the Sb. Its largest moments, in μB, are 0.40 on Ge and 0.40 on Ge.", "Sb_Si–v_Ge(-2) is metastable: in r²SCAN the same atoms are 0.47 eV lower as another defect, which isn't counted and wasn't itself searched. There: One Sb lies 0.39 Å from a 4-fold site of Ge, with 3 Si at 2.59 to 2.60 Å and 1 Ge at 3.31 Å. A 4-fold site of Si is empty, 2.01 Å from the Sb. Its largest moments, in μB, are 0.21 on Ge and 0.20 on Ge.", "Sb_Si–v_Ge(-2) is metastable: in HSE06 the same atoms are 0.44 eV lower as another defect, which isn't counted and wasn't itself searched. There: One Sb lies 0.38 Å from a 4-fold site of Ge, with 3 Si at 2.58 to 2.59 Å and 1 Ge at 3.32 Å. A 4-fold site of Si is empty, 2.02 Å from the Sb. Its largest moments, in μB, are 0.25 on Ge and 0.17 on Ge.", "In HSE06, for Fermi levels from 1.06 to 1.10 eV, the atoms of Sb_Si–v_Ge are lowest at the charge -3, by up to 0.54 eV, with an atom on or near another's site. That is taken as another defect and isn't counted, so the charges that are given as stable there are only metastable. There: One Sb lies 0.46 Å from a 4-fold site of Ge, with 3 Si at 2.60 Å and 3 Ge at 3.22 to 3.26 Å. A 4-fold site of Si is empty, 1.94 Å from the Sb.", "No state of Sb_Si–v_Ge(-3) was found, as each relaxation that ended had changed it into other defects or distorted the whole cell.", "v_Ge(+1) is metastable: in r²SCAN the same atoms are 0.64 eV lower as another defect, which isn't counted and wasn't itself searched. There: One Si lies on a 4-fold site of Ge, with 3 Si at 2.35 Å. A 4-fold site of Si is empty, 2.45 Å from the Si. Its largest moments, in μB, are 0.56 on Si.", "v_Ge(0) is metastable: in r²SCAN the same atoms are 0.52 eV lower as another defect, which isn't counted and wasn't itself searched. There: One Si lies on a 4-fold site of Ge, with 3 Si at 2.36 to 2.41 Å. A 4-fold site of Si is empty, 2.23 Å from the Si.", "v_Ge(-1) is metastable: in r²SCAN the same atoms are 0.57 eV lower as another defect, which isn't counted and wasn't itself searched. There: One Si lies on a 4-fold site of Ge, with 3 Si at 2.35 to 2.37 Å. A 4-fold site of Si is empty, 2.33 Å from the Si. Its largest moments, in μB, are 0.43 on Si, 0.31 on Ge and -0.29 on Ge.", "v_Ge(-1) has another spin within 0.1 eV, so its spin is undecided.", "v_Ge(-2) is metastable: in r²SCAN the same atoms are 0.67 eV lower as another defect, which isn't counted and wasn't itself searched. There: One Si lies on a 4-fold site of Ge, with 3 Si at 2.36 Å. A 4-fold site of Si is empty, 2.29 Å from the Si. Its largest moments, in μB, are 0.44 on Si, 0.25 on Ge and 0.25 on Ge.", "v_Ge(-2) is metastable: in HSE06 the same atoms are 0.58 eV lower as another defect, which isn't counted and wasn't itself searched. There: One Si lies 0.77 Å from a 4-fold site of Ge, with 3 Si at 2.47 to 2.51 Å and 3 Ge at 2.91 to 3.02 Å. A 4-fold site of Si is empty, 1.63 Å from the Si.", "v_Ge(-3) is metastable: in r²SCAN the same atoms are 1.57 eV lower as another defect, which isn't counted and wasn't itself searched. There: One Si lies on a 4-fold site of Ge, with 3 Si at 2.36 to 2.37 Å. A 4-fold site of Si is empty, 2.21 Å from the Si. Its largest moments, in μB, are 0.39 on Si."]}, "run_times": ["search of many r²SCAN relaxations, four at a time, in the small cell, 13 runs (63 to 64 atoms): 130 to 1,849 s each on 16 vCPUs (AMD EPYC).", "r²SCAN relaxation, in the main cell, 75 runs: 5 to 30 s each on one H100.", "HSE06 band edges, in the primitive cell (2 atoms): 12 s on 32 vCPUs (AMD EPYC).", "r²SCAN band edges, in the primitive cell, 2 runs (2 atoms): 7 to 19 s each on 32 vCPUs (AMD EPYC).", "HSE06 relaxation, in the main cell, 17 runs: 10 to 71 s each on one H100.", "r²SCAN single point, in the main cell on 2×2×2 k-points, 17 runs: 7 to 14 s each on one H100.", "r²SCAN single point, in the main cell, 8 runs: 4 to 6 s each on one H100.", "r²SCAN relaxation, in the large cell, 5 runs: 13 to 41 s each on one H100."]}